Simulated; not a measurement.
{"formula": "NbFe6Al5", "space_group": "Immm", "property": "orbital make-up of the electronic states", "method": {"name": "r²SCAN, with Löwdin's projections of the states", "program": "our DFT code", "known_error": "In our tests on 61 crystals, our DFT code and VASP agreed within 0.05 eV on a centre and 1 point on a share nine times in ten, but another choice of orbitals often changes a share by 10 to 60% of itself, and typically moves a centre by 0.1 eV, or by 0.3 for an early metal's d and 0.7 for a metal's p."}, "notes": ["Our DFT code projects the states on free atoms' orbitals, made orthogonal by Löwdin's method, and our own script averages over energy, so counts and shares are approximate.", "A shell's centre is the mean energy of the middle 80% of its filled states, over all its element's atoms, and its marks are the means around their 10% and 90% points. Its count includes its share of the bonds, so a formally empty shell has one too.", "Energies are from the Fermi level, and states are counted down to −12 eV, or −17 for Nb 4d and Al 3p. A shell may have gaps between its marks, so its centre is a mean and needn't be a level. Weight in a distant band can pull a mark far out, and the centre too.", "Densities of states are of both spins, and are converged to about 5%, except beside narrow peaks and in dips. Those at the Fermi level are averaged over about 0.1 eV, so beside a steep edge they take in its tail.", "The rest of the states lies in shells that aren't named, such as most elements' outer s, or in no orbital, as between the atoms. Most metals' empty p shells aren't projected on, so their neighbours' counts and shares take in part of that weight.", "The remaining notes are on the crystal's structure and ground state.", "r²SCAN puts the magnetic metals Cr, Fe and Co too low in energy beside many of their compounds, so one that has been made can seem unstable, most of all where that element is among its competing phases.", "r²SCAN can give a metal moments that are too large, or that the real one lacks, and can choose the wrong order."], "values": {"filled_shells": {"Nb 4d": {"electrons_per_atom": 4.4, "centre_eV": -2.74, "lower_mark_eV": -5.3, "upper_mark_eV": -0.8}, "Fe 3d": {"electrons_per_atom": 6.9, "centre_eV": -2.27, "lower_mark_eV": -4.1, "upper_mark_eV": -0.6}, "Al 3p": {"electrons_per_atom": 2.4, "centre_eV": -3.82, "lower_mark_eV": -7.5, "upper_mark_eV": -1.2}}, "states_at_the_fermi_level_per_eV_per_atom": 0.52, "mean_states_per_eV_per_atom_in_ranges_from_the_fermi_level": {"−1.5 to 0 eV": 0.93, "−0.3 to 0 eV": 0.6, "0 to 0.3 eV": 0.61, "0 to 1.5 eV": 0.59}, "shares_at_the_fermi_level_percent": {"Fe 3d": 76, "Al 3p": 10, "Nb 4d": 6, "the rest": 8}, "states_at_the_fermi_level_per_eV_per_atom_of_its_element": {"Nb 4d": 0.39, "Fe 3d": 0.79, "Al 3p": 0.12}}, "structure": {"cell": {"a": 4.233, "b": 5.739, "c": 12.652}, "sites": [["Nb", "2a", 0, 0, 0], ["Fe", "4h", 0, 0.2344, 0.5], ["Fe", "8l", 0, 0.2634, 0.1677], ["Al", "2d", 0.5, 0, 0.5], ["Al", "4i", 0, 0, 0.3287], ["Al", "4j", 0.5, 0, 0.162]], "relaxed_in": "r²SCAN", "starting_structure": "a calculated one from the Alexandria database"}, "ground_state": {"method": "r²SCAN", "program": "our DFT code", "energy_above_hull_meV_per_atom": 116, "magnetic_order": "antiferromagnetic"}, "notes_on_the_results": {"notes": ["Within 1.5 eV of the Fermi level the density of states, per eV and atom and averaged over about 0.1 eV, is highest (1.24) at −1.00 eV. Within 1.5 eV of the Fermi level it is lowest (0.33) at +1.30 eV."]}, "run_times": {"this_property": ["Our DFT code, r²SCAN single point with density of states (24 atoms, 162 k-points, 1,152-point k-mesh for the density of states, spin-polarised): 3.2 min on 16 vCPUs (AMD EPYC)."]}}